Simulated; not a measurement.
{"formula": "CaTa2O(P4O13)(P2O7)", "space_group": "C2/m", "property": "point defect", "of": {"defect": "Ca vacancy"}, "method": {"name": "HSE06 supercell at one k-point, with the atoms held where r²SCAN left them after a search in PBEsol, and corrected for its size", "program": "VASP 6.6.1, with our DFT code for the band gap and the permittivities, and pydefect 0.10.1 for the correction", "known_error": "This sort of defect wasn't checked systematically, but donors' levels deeper than 0.1 eV were 0.3 eV from measured ones on average, and anion vacancies' 0.5 eV; it binds localised holes less deeply than our study in r²SCAN, by up to 2 eV in the widest gaps."}, "notes": ["Charges from +4 to −2 were calculated, in a supercell of 120 atoms whose images lie 10.6 Å apart. There, at one mean-value k-point, away from Γ, VASP relaxed 59 defect structures with PBEsol, and then, with r²SCAN, the best at each charge that the defect held. A relaxation stops, often at its first step in the second functional, once it is predicted to gain under 4 meV more in the first or 8 meV in the second, and that gain is counted. One that runs out of steps may have up to 50 meV left. The size correction (after Kumagai and Oba) uses a static permittivity of 6.7 to 7.9 by axis.", "Only the nearest neighbours are listed, so longer bonds may be left out.", "The remaining notes are on the crystal's structure and ground state.", "In a wide-gap oxide of Ti, V, Nb, Ta, Mo or W, the gap in r²SCAN is typically 0 to 15% below the measured edge of absorption, by our tests."], "caution": "Some of these results are doubtful; see the notes after them.", "structure": {"cell": {"a": 13.312, "b": 10.642, "c": 12.413, "beta": 96.08}, "sites": [["Ca", "4i", 0.2248, 0, 0.6334], ["Ta", "4g", 0, 0.2444, 0], ["Ta", "4i", 0.2867, 0, 0.3209], ["P", "4i", 0.1403, 0, 0.9088], ["P", "4i", 0.3434, 0, 0.043], ["P", "8j", 0.0597, 0.2644, 0.6027], ["P", "8j", 0.1108, 0.2399, 0.267], ["O", "4h", 0, 0.3321, 0.5], ["O", "4i", 0.1265, 0, 0.7896], ["O", "4i", 0.2595, 0, 0.9428], ["O", "4i", 0.2779, 0, 0.4601], ["O", "4i", 0.2974, 0, 0.1463], ["O", "8j", 0.0245, 0.1956, 0.3385], ["O", "8j", 0.0573, 0.2386, 0.1497], ["O", "8j", 0.0943, 0.3815, 0.9722], ["O", "8j", 0.0988, 0.1161, 0.9647], ["O", "8j", 0.1014, 0.3701, 0.6764], ["O", "8j", 0.1306, 0.1702, 0.5689], ["O", "8j", 0.1518, 0.364, 0.2991], ["O", "8j", 0.185, 0.1312, 0.2774]], "relaxed_in": "r²SCAN", "starting_structure": "a guess, made by putting other elements into another crystal's structure, and relaxing or resizing it with learned potentials"}, "values": {"host_band_gap_eV": 4.82, "stable_charges": [3, 2, 1, 0, -2], "further_charges_may_be_stable": true, "transition_levels": [{"charges": "+3/+2", "above_valence_band_eV": 1.19, "below_conduction_band_eV": 3.63}, {"charges": "+2/+1", "above_valence_band_eV": 1.37, "below_conduction_band_eV": 3.45}, {"charges": "+1/0", "above_valence_band_eV": 1.53, "below_conduction_band_eV": 3.29}, {"charges": "0/-2", "above_valence_band_eV": 1.92, "below_conduction_band_eV": 2.89}]}, "ground_state": {"method": "r²SCAN", "program": "our DFT code", "energy_above_hull_meV_per_atom": 0, "magnetic_order": "none"}, "notes_on_the_results": {"notes": ["VASP then ran HSE06 on seven of the defect's structures and on the perfect cell, with the atoms held. Those are the states that were stable in r²SCAN or might become so, and the hybrid hasn't tested any other charge. The valence-band top is the perfect cell's highest level, moved by r²SCAN's step from its k-point to the true top, and the gap of 4.8 eV is HSE06's by our DFT code. These values leave out spin–orbit coupling, which narrows the ground state's gap by 0.04 eV.", "As the Fermi level rises through the gap, the defect's charge goes from +3 to +2, then +1, then 0, then −2. (+3/+2) lies 1.19 eV above the valence-band top and 3.63 eV below the conduction-band bottom. (+2/+1) lies 1.37 eV above the valence-band top and 3.45 eV below the conduction-band bottom. (+1/0) lies 1.53 eV above the valence-band top and 3.29 eV below the conduction-band bottom. (0/−2) lies 1.92 eV above the valence-band top and 2.89 eV below the conduction-band bottom. It takes more than one electron at once, but there the charge −1 lies 0.02 eV higher, so near that a negative U isn't shown.", "Counting from the valence-band top, the study from r²SCAN's energies, in the same gap, has (+4/+3) at 0.16 eV; (+3/+2) at 1.29 eV; (+2/−1) unsettled at 1.32 eV; (−1/−2) at 2.73 eV. That study's energy at a charge of −1 isn't plain r²SCAN's, whose self-interaction tends to spread a carrier. The trapped hole's energy is taken from its orbital, as calculated in the same structure without that carrier.", "At a charge of −2, its 6 nearest O (at first 2.28 to 2.45 Å away) move by up to 0.3 Å outwards. At a charge of 0, one O atom nearby moves 1.5 Å, and then has 1 O at 1.52 Å and 1 P at 1.63 Å, while 3 other O atoms move 1.0 to 1.1 Å. At a charge of +1, with one unpaired electron and 78% of the atoms' spin on one O, one O atom nearby moves 2.2 Å, into the empty site, and then has 1 O at 1.29 Å, while one other O atom moves 1.2 Å away from the site. At a charge of +2, one O atom nearby moves 2.4 Å, into the empty site, and then has 2 O at 1.35 to 1.56 Å, while one other O atom moves 1.2 Å away from the site. At a charge of +3, with one unpaired electron and 97% of the atoms' spin on three O, one O atom nearby moves 2.0 Å, into the empty site, and then has 1 O at 1.19 Å, while 2 other O atoms move 1.0 to 1.3 Å.", "At a charge of +3, HSE06 leaves a force of 1.8 eV/Å, net of any in the perfect cell, on an atom, so that state might gain up to some tenths of an eV by relaxing. With self-interaction taken out, the study in r²SCAN traps a hole 2.73 eV from the valence-band top, at a charge of −1. Methods can differ by half an eV or more on such a carrier, even on one structure.", "At a charge of +4, +2 and 0 at least one starting structure didn't settle, or rearranged the whole cell, and is left out. At a charge of 0 or above, the vacancy's holes can bond the anions around it in many ways. So further starting structures brought those anions together, or moved one towards the empty site. The most promising new structures, if any, were also relaxed in r²SCAN, and count where it finds them clearly lower. A still lower one isn't ruled out.", "The charges +2 and +1 are stable by 0.09 eV at most, which is within this method's error, so they may not all be stable. In the study in r²SCAN, the last hole at a charge of +3 is bound hardly more deeply, if at all, than one that traps itself in the perfect crystal, which gains 1.19 eV with its self-interaction avoided. So it may belong or pass to the host, and that charge may not be stable. In such a compound of Ta, HSE06's gap may be too wide as well as too narrow, and the levels' depths err with it."]}, "run_times": {"this_property": ["Our DFT code, r²SCAN single point (60 atoms, 16 k-points): 8 s on 16 vCPUs (AMD EPYC).", "Our DFT code, HSE06 single point with band energies (60 atoms, 9 k-points, bands at 1 k-point): 4.2 min on 32 vCPUs (Intel Xeon).", "Our DFT code, r²SCAN single point with band energies (60 atoms, 30 k-points, bands at 4 k-points): 17 s on 16 vCPUs (AMD EPYC).", "Our DFT code, r²SCAN DFPT Γ-point phonons, permittivity and Born charges with their ground state (60 atoms, 16 k-points, further k-points of its own for the field's response): 7.6 min on 16 vCPUs (Intel Xeon).", "pydefect, finite-size charge corrections, 69 runs: 2 to 6 s each on 4 vCPUs, summing to 3.0 min.", "Its runs, timed or not, include those on the perfect crystal, and the semilocal search for the defect's structures."]}}